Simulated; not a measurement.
{"conductor": "W (bcc)", "boundary": "Σ5 (210)[001] symmetric tilt boundary", "disorientation_deg": 36.9, "guest": "N", "series": ["The resistance that guests add to the Σ5 (210)[001] symmetric tilt boundary of W (bcc)", "The resistance that N adds to conductors' grain boundaries"], "method": "Landauer transmission at zero bias between two semi-infinite perfect crystals, from plane-wave PAW DFT in our DFT code, in r²SCAN, PBEsol, LAK (the meta-GGA of Lebeda, Aschebrock and Kümmel) and PBEsol+SOC (with spin–orbit coupling), all on one structure. The junction's potential comes from a slab of 278 atoms, with about 15 Å or more of each crystal, k-points that span 38 Å or more, a Gaussian smearing of 0.1 eV and no search for lower electronic states. Each crystal's potential comes from a bulk run of its own. The plane waves fade out smoothly around 510 eV in r²SCAN, 480 eV in PBEsol, 570 eV in LAK and 480 eV in PBEsol+SOC. The conductance per area, G, is averaged over the electrons' energies at 300 K, with the atoms at rest, and is summed over 464 inequivalent k-points in r²SCAN, which the program refined. With G₁ and G₂ the perfect crystals' ballistic conductances, the specific resistance is 1/G − (1/G₁ + 1/G₂)/2, a formula that takes the arriving electrons' directions to be randomised. 1 fΩ m² is 10⁻¹⁵ Ω m². Those sizes and methods are of the cell with 1.11 guests per nm². The clean boundary has the same cutoffs, in its own repeat.", "structure_found_by": "The clean boundary is flat, ordered and at 0 K. 7,752 trials on interatomic potentials, ranked by the learned potential PET-MAD, proposed its forms. r²SCAN relaxed the best in a periodic bicrystal, whose boundaries are about 13 Å apart, and this is the lowest that ended soundly, or the simplest that ties with it. It was then set between two perfect crystals at r²SCAN's lattice, which were held at the offset of that bicrystal's grains, and r²SCAN relaxed the 20 Å between them again, in a slab with about 7 Å or more of each. At 1.11 guests per nm², a learned potential proposed the guest's sites, r²SCAN relaxed 7 of them, and the lowest sound one was taken. Every cell was relaxed as a bicrystal with guests at one of its two boundaries, whose grains could part and slide, and then between perfect crystals as the clean one was. The guests are an ordered array, and not a random one. The dilute guest had no moment over 0.1 μB, so no cell has spin.", "tests": "On 15 ordered grain boundaries in 11 conductors, 25 Å of each crystal in the slab changed the resistance by at most 0.5%. Relaxing a region about 10 Å thicker around each of those boundaries changed its resistance by at most 2%. As a second code, SIESTA with TBtrans repeated 200 of our smaller ordered boundaries in PBEsol, on the same structures and by the same formula. Of those, 95 had a guest, and 183 were drawn at random. It gave no result on 2 more. Our DFT code's whole resistance differed from SIESTA's by a median 1.3%, and by at most 20%. In seven null tests, in which the guest was the host's own atom in a shaken supercell, the resistance came within 1.5% of the clean boundary's, and our margin for a real change is twice that. Without the refined run, what the guests add in the main method moved by a median 0.2% of the clean boundary's resistance, and by at most 3%, in 51 cells of 19 cases. A null test at copper's coherent twin was then 3.6% off, so without that run the margin is 7% at a boundary that reflects under a tenth.", "lab_check": "We found no usable measurement of what a known amount of an impurity adds to a boundary's resistance. On elemental metals' clean boundaries this method missed its lab check, as in earlier studies, since real polycrystals resisted up to several times as much.", "the_dilute_site": {"about": "In r²SCAN, PBEsol and RPBE, on r²SCAN's structures, scaled to each method's lattice, at a fixed length and at 0 K. A negative energy favours the boundary over the guest's lowest site in the bulk. In 20 tests, twice the area moved such an energy by about 0.04 eV on average (3 to 6% of the mean size), and by 0.2 eV at most. The lab check above isn't of these energies.", "sort": "an added atom", "distance_from_the_boundary's_plane_A": 1.0, "segregation_energy_eV": {"r²SCAN": -2.95, "PBEsol": -2.84, "RPBE": -2.76}}, "by_coverage": [{"guests_per_nm2": 1.11, "guests'_spacing_along_their_rows_and_between_those_A": [7.1, 12.7], "doubts": ["Some of these results are doubtful; see the notes after them."], "results": {"r²SCAN": {"specific_resistance_fOhm_m2": 1.39, "conductance_per_fOhm_m2": 0.3901, "perfect_crystal's_ballistic_conductance_per_fOhm_m2": 0.853, "percent_of_channels_reflected": 54.2, "program's_estimate_of_the_k_sum's_error_in_the_conductance_percent": 0.8}, "PBEsol": {"specific_resistance_fOhm_m2": 1.29, "conductance_per_fOhm_m2": 0.4233, "perfect_crystal's_ballistic_conductance_per_fOhm_m2": 0.934, "percent_of_channels_reflected": 54.7, "program's_estimate_of_the_k_sum's_error_in_the_conductance_percent": 0.7}, "LAK": {"specific_resistance_fOhm_m2": 1.66, "conductance_per_fOhm_m2": 0.3337, "perfect_crystal's_ballistic_conductance_per_fOhm_m2": 0.747, "percent_of_channels_reflected": 55.3, "program's_estimate_of_the_k_sum's_error_in_the_conductance_percent": 0.7}, "PBEsol+SOC": {"specific_resistance_fOhm_m2": 1.56, "conductance_per_fOhm_m2": 0.3545, "perfect_crystal's_ballistic_conductance_per_fOhm_m2": 0.791, "percent_of_channels_reflected": 55.2, "program's_estimate_of_the_k_sum's_error_in_the_conductance_percent": 0.8}}, "clean_boundary's_specific_resistance_fOhm_m2": {"r²SCAN": 1.42, "PBEsol": 1.33, "LAK": 1.59, "PBEsol+SOC": 1.59}, "added_resistance_fOhm_m2": {"r²SCAN": -0.03, "PBEsol": -0.04, "LAK": 0.07, "PBEsol+SOC": -0.04}, "added_as_percent_of_the_clean": {"r²SCAN": -2, "PBEsol": -3, "LAK": 4, "PBEsol+SOC": -2}, "agreement": "The methods disagree on the sign.", "in_r²SCAN": {"guest's_neighbours_within_1.25_times_its_shortest_bonds_A": {"W": [2.02, 2.05, 2.05, 2.09, 2.09]}, "widening_over_the_clean_boundary_A": 0.05, "grains'_slide_from_the_start_A": 0.04, "largest_change_in_a_distance_under_3.5_A_from_the_start_A": 0.03, "guest's_Bader_charge_e": -1.58}, "notes_on_the_results": {"doubts": ["The methods differ by more than twofold on what the guest adds, so its size is unsettled.", "In r²SCAN and PBEsol and LAK and PBEsol+SOC this cell or the clean one lacks the second, refined self-consistent run, so their difference is less sure.", "In the transmission's longer slab r²SCAN leaves a force of 0.14 eV/Å on a relaxed atom."]}}], "the_boundary": {"about": "In r²SCAN, for the clean boundary in the periodic bicrystal. A bond joins atoms within 3.83 Å. An atom is disturbed if its neighbours lie, as a root mean square, over a tenth of the shortest bond from their places in either grain.", "lattice_constants_A": [3.169, 3.169, 3.169], "energy_J_m2": 2.856, "excess_volume_A3_per_A2": 0.3, "repeat's_area_A2": 89.8, "the_boundary's_plane_is": "no mirror or glide plane", "disturbed_atoms_per_nm2": 36.7, "net_bonds_missing_per_nm2": 4.5, "shortest_distances_A": {"bicrystal": {"W–W": 2.52}, "bulk": {"W–W": 2.74}}}, "structure_at_1.11_guests_per_nm2": {"guest's_place_among_the_atoms_between_counted_from_0": 52, "repeat_in_the_plane_A": [[12.676, 0.0, 0.0], [0.0, 7.0861, 0.0]], "lower_crystal": {"fills_the_heights_below_A": 3.428, "vectors_A": [[3.169, 0.0, 0.0], [0.0, 7.0861, 0.0], [-1.5845, 2.1258, 0.7086]], "atoms_A": [["W", 2.398, 7.088, 6.616]]}, "atoms_between_A": [["W", 8.739, 5.674, 3.776], ["W", 11.908, 5.672, 3.778], ["W", 2.396, 5.672, 3.778], ["W", 5.565, 5.674, 3.776], ["W", 7.152, 0.713, 4.489], ["W", 10.325, 0.712, 4.494], ["W", 0.814, 0.71, 4.495], ["W", 3.978, 0.712, 4.494], ["W", 5.564, 2.834, 5.194], ["W", 8.739, 2.834, 5.195], ["W", 11.908, 2.833, 5.204], ["W", 2.395, 2.833, 5.204], ["W", 3.979, 4.963, 5.904], ["W", 7.152, 4.966, 5.902], ["W", 10.324, 4.963, 5.904], ["W", 0.814, 4.962, 5.913], ["W", 5.562, 0.01, 6.611], ["W", 8.742, 0.01, 6.611], ["W", 2.395, 0.002, 6.624], ["W", 11.908, 0.002, 6.624], ["W", 7.152, 2.123, 7.331], ["W", 3.981, 2.123, 7.34], ["W", 10.322, 2.123, 7.34], ["W", 0.814, 2.112, 7.342], ["W", 5.567, 4.25, 7.995], ["W", 8.737, 4.25, 7.995], ["W", 2.4, 4.248, 8.026], ["W", 11.903, 4.248, 8.026], ["W", 7.152, 6.4, 8.72], ["W", 3.976, 6.392, 8.734], ["W", 10.327, 6.392, 8.734], ["W", 0.814, 6.376, 8.761], ["W", 5.569, 1.418, 9.467], ["W", 8.735, 1.418, 9.467], ["W", 2.398, 1.38, 9.499], ["W", 11.905, 1.38, 9.5], ["W", 7.152, 3.568, 10.111], ["W", 0.814, 3.493, 10.111], ["W", 3.996, 3.553, 10.123], ["W", 10.307, 3.553, 10.123], ["W", 5.559, 5.713, 10.739], ["W", 8.744, 5.713, 10.74], ["W", 2.373, 5.627, 10.885], ["W", 11.931, 5.627, 10.885], ["W", 7.152, 0.742, 11.699], ["W", 3.962, 0.699, 11.723], ["W", 10.342, 0.699, 11.723], ["W", 0.813, 0.817, 11.822], ["W", 5.587, 2.933, 12.193], ["W", 8.716, 2.933, 12.193], ["W", 2.459, 2.927, 12.194], ["W", 11.845, 2.928, 12.194], ["N", 0.814, 5.933, 12.249], ["W", 7.151, 5.352, 12.913], ["W", 4.64, 5.48, 13.206], ["W", 9.662, 5.481, 13.207], ["W", 12.138, 5.254, 13.636], ["W", 2.164, 5.251, 13.637], ["W", 7.152, 2.999, 14.295], ["W", 3.981, 2.96, 14.322], ["W", 0.813, 2.896, 14.317], ["W", 10.322, 2.961, 14.322], ["W", 5.606, 0.687, 14.716], ["W", 8.697, 0.687, 14.716], ["W", 2.444, 0.778, 14.845], ["W", 11.859, 0.778, 14.845], ["W", 7.151, 5.686, 15.558], ["W", 3.968, 5.739, 15.736], ["W", 10.334, 5.739, 15.736], ["W", 0.813, 5.778, 15.811], ["W", 5.56, 3.588, 16.375], ["W", 8.742, 3.588, 16.375], ["W", 2.384, 3.604, 16.4], ["W", 11.919, 3.604, 16.4], ["W", 7.151, 1.435, 16.992], ["W", 3.987, 1.455, 17.039], ["W", 10.315, 1.456, 17.039], ["W", 0.813, 1.476, 17.058], ["W", 5.579, 6.435, 17.755], ["W", 8.724, 6.435, 17.755], ["W", 2.406, 6.446, 17.803], ["W", 11.896, 6.446, 17.803], ["W", 7.151, 4.295, 18.475], ["W", 3.986, 4.297, 18.505], ["W", 10.317, 4.297, 18.505], ["W", 0.813, 4.301, 18.526], ["W", 5.572, 2.172, 19.166], ["W", 8.731, 2.172, 19.166], ["W", 2.401, 2.174, 19.185], ["W", 11.901, 2.174, 19.185], ["W", 7.151, 0.052, 19.878], ["W", 3.994, 0.056, 19.898], ["W", 10.309, 0.056, 19.898], ["W", 0.813, 0.06, 19.913], ["W", 5.571, 5.013, 20.605], ["W", 2.402, 5.014, 20.614], ["W", 11.9, 5.014, 20.614], ["W", 8.732, 5.013, 20.605], ["W", 7.151, 2.884, 21.308], ["W", 3.988, 2.883, 21.316], ["W", 0.813, 2.884, 21.324], ["W", 10.314, 2.883, 21.316], ["W", 8.731, 0.763, 22.019], ["W", 5.571, 0.763, 22.019], ["W", 2.402, 0.763, 22.025], ["W", 11.901, 0.763, 22.025], ["W", 10.316, 5.723, 22.738], ["W", 7.151, 5.723, 22.734], ["W", 3.987, 5.723, 22.738], ["W", 0.813, 5.723, 22.742]], "upper_crystal": {"fills_the_heights_above_A": 23.087, "vectors_A": [[-3.169, 0.0, 0.0], [0.0, -7.0861, 0.0], [1.5845, -2.1258, 0.7086]], "atoms_A": [["W", 3.982, 7.139, 19.898]]}}, "run_times": ["r²SCAN relaxation between two leads, in our DFT code (189 atoms): 26 s on one H200.", "r²SCAN relaxation of a bicrystal and its third vector, in our DFT code, 2 runs (146 to 147 atoms): 19 to 21 s each on one H100.", "r²SCAN relaxation between two leads, in our DFT code (190 atoms): 36 s on one H100.", "r²SCAN transmission in our DFT code, 2 runs (277 to 278 atoms): 631 to 648 s each on one H100.", "PBEsol transmission in our DFT code, 2 runs (277 to 278 atoms): 542 to 574 s each on one H100.", "LAK transmission in our DFT code, 2 runs (277 to 278 atoms): 870 to 921 s each on one H100.", "transmission in our DFT code, with no result as it ran out of memory: 150 s on one H100.", "PBEsol+SOC transmission in our DFT code, in which at least one calculation stopped for want of memory, 2 runs: 1,159 to 2,390 s each on 32 vCPUs (AMD EPYC, Intel Xeon).", "PBEsol+SOC transmission in our DFT code, 2 runs (277 to 278 atoms): 7,721 to 9,663 s each on one H100.", "transmission in our DFT code, with no result as it passed its time limit: 7,204 s on one H100."]}